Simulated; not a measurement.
{"formula": "Zr3Co2Au3", "space_group": "P-62m", "property": "magnetic moments under pressure", "method": {"name": "r²SCAN, from cells of slightly less and more volume with the shape and atoms relaxed, at 0 K", "program": "dft", "known_error": "In our tests of r²SCAN on three strongly magnetic metals, the net moment's fall with pressure was within 12% of the measured one in two of them, but three times too small in YFe₂, and in 29 crystals whose d ln m/d ln V was 1 or more, another meta-GGA found no magnetic order in half, and typically differed by a factor of two in the rest."}, "notes": ["The values leave out spin–orbit coupling.", "The remaining notes are on the crystal's structure and ground state.", "r²SCAN puts the magnetic metals Cr, Fe and Co too low in energy beside many of their compounds, so one that has been made can seem unstable, most of all where that element is among its competing phases.", "r²SCAN can give a metal moments that are too large, or that the real one lacks, and can choose the wrong order."], "structure": {"cell": {"a": 7.027, "c": 3.236}, "sites": [["Zr", "3f", 0.4175, 0, 0], ["Co", "2d", "1/3", "2/3", 0.5], ["Au", "3g", 0.7656, 0, 0.5]], "relaxed_in": "r²SCAN", "starting_structure": "a guess, made by putting other elements into a known structure and scaling its cell"}, "values": {"log_moment_slope_with_log_volume": 3.41, "hydrostatic_bulk_modulus_GPa": 147}, "ground_state": {"method": "r²SCAN", "program": "dft", "energy_above_hull_meV_per_atom": 22, "magnetic_order": "antiferromagnetic"}, "notes_on_the_results": {"notes": ["With 2% less and more volume (steps of 0.02 in ln V), and the shape and atoms relaxed, in the same magnetic order, the pressure changes by +3.08 and −2.79 GPa, which is a bulk modulus of 147 GPa. Each 1% of volume changes a by 0.29% and c by 0.41%.", "The integral of the spin density's size, which is 0.31 μB per atom, changes by −6.81% when squeezed and by +6.81% when stretched, so d ln m/d ln V is 3.41."]}, "run_times": {"this_property": ["r²SCAN relaxation in a fixed cell, 7 runs (8 atoms, 735 k-points, spin-polarised): from 19 s (1 step) to 51 s (3 steps) on 16 vCPUs (Intel Xeon), summing to 4.0 min."]}}